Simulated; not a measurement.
{"formula": "LiBiTi2O6", "space_group": "R3", "property": "refractive index and optical absorption", "method": {"name": "r²SCAN by independent particles, moved to HSE06's gap, without excitons, local fields, phonons or spin–orbit coupling", "program": "dft", "known_error": "In our tests on 54 crystals with direct gaps over 1.2 eV, it missed the refractive index measured below the gap by 3% on average, while Abbe numbers were about a quarter too high, and absorption near the edge was often only half the measured."}, "notes": ["If p, d or f levels of Bi form a band edge, spin–orbit coupling mixes them, which can brighten a weak or forbidden transition, though not one that parity forbids.", "The onsets share the error of HSE06's gap. In our tests on 35 oxides of early transition metals to which it gave over 4 eV, HSE06's gap was always wider than the measured one, mostly an edge of absorption, by 1.0 eV on average.", "Coordinates of k are in the reciprocal axes of the conventional cell.", "The remaining notes are on the crystal's structure and ground state.", "With spin–orbit coupling a gap in r²SCAN is usually too narrow, so it needn't be nearer the real one than the gap without."], "caution": "Some of these results are doubtful; see the notes after them.", "structure": {"cell": {"a": 5.383, "c": 13.684}, "sites": [["Li", "3a", 0, 0, 0], ["Bi", "3a", 0, 0, 0.4799], ["Ti", "3a", 0, 0, 0.2099], ["Ti", "3a", 0, 0, 0.7095], ["O", "9b", 0.0881, 0.3441, 0.2712], ["O", "9b", 0.1058, 0.7645, 0.7734]], "relaxed_in": "r²SCAN", "starting_structure": "a calculated one from the Materials Project"}, "values": {"refractive_index_at_long_wavelengths": 2.36, "electronic_permittivity": 5.57, "refractive_index_at_589_nm": 2.46, "refractive_index_at_589_nm_by_polarisation": {"across c": 2.51, "along c": 2.35}, "birefringence_at_long_wavelengths": 0.144, "birefringence_at_589_nm": 0.166, "abbe_number": 18, "onset_of_direct_absorption_at_1_per_μm_eV": 4.08, "onset_above_band_gap_eV": 0.07, "onset_of_direct_absorption_at_10_per_μm_eV": 4.14, "direct_absorption_at_589_nm_per_μm": 0, "efficiency_of_an_ideal_solar_cell_0.5_μm_thick_by_direct_absorption_percent": 0.0}, "ground_state": {"method": "r²SCAN", "program": "dft", "energy_above_hull_meV_per_atom": 59, "magnetic_order": "none"}, "notes_on_the_results": {"notes": ["Every transition is moved up by 0.83 eV, which makes the least direct gap 4.08 eV, as in HSE06. The band gap in HSE06 is 4.01 eV, and without phonons nothing is absorbed between the two.", "The transition across r²SCAN's least direct gap, at the zone-boundary point k = (0, 0, 1.5), is weak: its Kane energy 2|p|²/m is 0.56 eV, as a mean over polarisations (0.00 across c and 1.7 along c). The first transition at that point whose mean Kane energy is 1 eV or more lies 1.29 eV higher. But absorption is strong just above that gap, so the transition across the least direct gap doesn't describe the edge.", "Up to 11 eV, the mean ε₂, smoothed by 0.1 eV, has peaks of 9.5 at 5.3 eV and 7.9 at 7.5 eV.", "Spin–orbit coupling, which is left out, narrows the least direct gap by 0.32 eV, and may move the onsets by as much.", "The remaining notes are on the crystal's structure and ground state.", "Without spin–orbit coupling, a wide gap in r²SCAN of an oxide of Bi is typically within about 10% of the measured edge of absorption."]}, "run_times": {"this_property": ["HSE06 single point with band energies (10 atoms, 50 k-points, bands at 7 k-points): 18 s on 16 vCPUs (Intel Xeon).", "r²SCAN single point with independent-particle optics (10 atoms, 162 k-points, 81-point k-mesh for the optics, 76 bands, k·p interpolation between the k-points): 49 s on 4 vCPUs (Intel Xeon).", "r²SCAN single point with independent-particle optics (10 atoms, 162 k-points, 1 k-point for the optics, 26 empty bands): 13 s on 4 vCPUs (Intel Xeon).", "Together these used 8.9 vCPU-minutes."]}}